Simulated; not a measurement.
{"formula": "Na2SnGeBr6", "space_group": "R3", "property": "Mössbauer parameters", "of": {"nucleus": "119Sn"}, "method": {"name": "r²SCAN+rVV10", "program": "dft", "known_error": "In our tests its isomer shifts missed 27 measured ones by 0.12 mm/s on average, and its splittings were typically a quarter off, and too large for tin(II)."}, "notes": ["The parameters are for atoms at rest. Velocities are for the γ ray of 23.87 keV. The splitting has the sign of eQVzz, for the excited level's tabulated quadrupole moment Q of −132 mb (Stone, IAEA, INDC(NDS)-0833, 2021).", "The isomer shift is against CaSnO₃ or SnO₂, from the density at the nucleus by a straight line that is fitted to the measured shifts of 27 sites. How well it ranks similar crystals hasn't been tested.", "Spin–orbit coupling is left out, which can move the gradients at and beside Sn. In our tests it moved some heavy elements' by next to nothing, and Bi's in Bi₂Se₃ by over half.", "The remaining notes are on the crystal's structure and ground state.", "The gap of a halide in r²SCAN+rVV10 is typically 25 to 35% too narrow, by our tests.", "With spin–orbit coupling a gap in r²SCAN+rVV10 is usually too narrow, so it needn't be nearer the real one than the gap without."], "structure": {"cell": {"a": 7.408, "c": 20.181}, "sites": [["Na", "3a", 0, 0, 0], ["Na", "3a", 0, 0, 0.4902], ["Sn", "3a", 0, 0, 0.1803], ["Ge", "3a", 0, 0, 0.6704], ["Br", "9b", -0.0019, 0.2995, 0.0977], ["Br", "9b", 0.0263, 0.7265, 0.5972]], "relaxed_in": "r²SCAN+rVV10", "starting_structure": "a calculated one from the Alexandria database"}, "values": {"sites": {"Sn": {"isomer_shift_mm_per_s": 3.92, "quadrupole_splitting_mm_per_s": 0.59, "Vzz_1e21_V_per_m2": -7.07, "asymmetry": 0, "Vzz_axis": "along c"}}}, "ground_state": {"method": "r²SCAN+rVV10", "program": "dft", "energy_above_hull_meV_per_atom": 30, "magnetic_order": "none"}, "notes_on_the_results": {"notes": ["By Löwdin's projections, Sn's valence shell holds 1.91 s and 1.50 p electrons, of which the p orbital along the axis of Vzz holds 0.56 electrons, and the two across it 0.47 each on average. These counts move charge from anions to cations, so they compare only between sites with like neighbours, and to about 0.03 electron. In our tests an imbalance of under 0.2 electron followed the gradient poorly. In a few test crystals an s electron was worth about +3.6 mm/s of shift, and a p electron −0.4."]}, "run_times": {"this_property": ["r²SCAN+rVV10 single point with electric field gradients (10 atoms, 5×5×5 k-mesh): 57 s on 4 vCPUs (Intel Xeon).", "r²SCAN+rVV10 single point (10 atoms, 5×5×5 k-mesh): 63 s on 4 vCPUs (Intel Xeon).", "Together these used 8.0 vCPU-minutes."]}}